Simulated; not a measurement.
{"molecule": "NbCl5(NCMe)", "what": "How (acetonitrile)pentachloroniobium ionises, takes up an electron and breaks into ions, in the gas", "formula": "C2H3Cl5NNb", "ligands": {"NCMe": "acetonitrile"}, "about": "Each species is calculated as one molecule in vacuum, in its lowest form found. Molecules are chosen to fill series, and some have never been made.", "series": ["The ions of MCl5(NCMe), in the gas", "The ions of NbCl5L (L neutral), in the gas", "Ions by the loss of Cl from MCl5(NCMe), in the gas", "Ions by the loss of Cl from NbCl5L (L neutral), in the gas", "Ions by the loss of NCMe from MCl5(NCMe), in the gas", "Ions by the loss of L from NbCl5L (L neutral), in the gas"], "method": {"program": "PySCF 2.15.1, with density fitting. Our own code converges most of its orbitals, by direct minimisation, moves the atoms, and does some of its sums in a faster order.", "structures": "Relaxed in ωB97X-D3(BJ) and def2-TZVP (def2-SVP on C and H past 12 atoms), with core potentials beyond Kr, and with diffuse s and p functions for an anion. Differences of its forces gave the harmonic vibrations. Hirshfeld's charges and spins rest on spherical, spin-restricted Hartree–Fock atoms in their ground configurations, with fractional fillings.", "search": "A neutral's shapes, conformers and spins were searched with the learned potential OrbMol-v2, and then with DFT. Each ion was relaxed in its likely spins, first in def2-SVP, from the neutral's structure, from forms that the potential proposed and, with up to 8 atoms, from stretched and bent ones. It's the lowest form that any start reached, even if its bonds changed. Other isomers weren't searched for, and may lie lower. Anions were also given a start with an acetonitrile bound side-on. For NbCl5(NCMe)⁻, a low form with other bonds that the search had passed over was then tried in ωB97M-V. DFT then also relaxed NbCl4(NCMe)⁻ from the potential's forms with an acetonitrile split into CH3 and CN on the metal. Whatever its spin, such a further form is given only if, with the shared terms, it's over 0.05 eV below the first in ωB97M-V, and below it in another functional too.", "energies": "Differences of single points on those structures, with all electrons and scalar relativity (X2C), in x2c-TZVPPall with diffuse s, p and d functions (on H, x2c-TZVPall with a diffuse s). Each electronic state is the lowest found in ωB97X-D3(BJ), and the other methods start from it. Open shells are unrestricted, and so is a singlet where that was found to lower it. The main method is ωB97M-V, whose VV10 term is added after convergence, and B2GP-PLYP is a double hybrid. Each species has the spin that is lowest in ωB97M-V, unless all three other functionals put another lower. PBE0, and r²SCAN more so, tend to spread a hole or an extra electron too widely, which makes such ions too stable. An anion counts only if it holds its electron, in ωB97M-V and at its own structure, since the energy of one that doesn't depends on the basis.", "shared_terms": "Every method's value includes the same spin–orbit shift, from two-component X2C with Boettger's screening, in a split-valence basis, with 30% exact and 70% non-collinear Slater exchange, whose spin part is scaled where a transition metal's spin would otherwise change. In tests that scaling itself lowered a state by up to 0.14 eV (2% of an ionisation energy), and which states had it isn't recorded. The shift can also miss much of a degenerate level's lowering, which matters most in small radicals of heavy metals. Adiabatic values and thresholds are for 0 K, with the same unscaled zero-point energies. Vertical ones have none. An affinity is positive where the anion lies below the neutral.", "neutrals_whose_search_was_refined_in_PBE0-D3(BJ)_in_dft": ["NbCl5(NCMe)", "NbCl5", "MeCN"]}, "checks_against_measurements": ["On 24 measured vertical ionisation energies of transition metals' compounds (d⁰ and d¹⁰ halides and oxides, metallocenes and two carbonyls), ωB97M-V is off by a mean of 0.22 eV (2.3%), which passes the limit of 5% that was set beforehand, as do its trends. It had no case like this one, so this counts as unchecked.", "On 23 measured adiabatic ionisation energies of transition metals' compounds (small oxides, carbonyls, Cp compounds and three monofluorides), ωB97M-V is off by a mean of 0.22 eV (2.9%), which passes the limit of 5% that was set beforehand, as do its trends. It had no case like this one, so this counts as unchecked.", "On 36 measured adiabatic electron affinities of transition metals' compounds (mostly oxides and carbonyls, with only two halides), ωB97M-V is off by a mean of 0.20 eV (9.8%), which passes the limit of 12% that was set beforehand, as do its trends. It had no case like this one, so this counts as unchecked.", "On 14 measured vertical detachment energies (two thirds of them of metal halides' closed-shell anions), ωB97M-V is off by a mean of 0.13 eV (2.7%), but that is too few to judge. It gave no value for 1 more. Its mean signed error is -2.0%, and its largest is 0.22 eV. Its differences between related molecules are 17% off, and 5 of the 5 that are clearly not zero have the right sign. The other methods' mean errors are PBE0-D3(BJ) 11.1% on 14, r²SCAN-D4 15.0% on 14, B2GP-PLYP-D3(BJ) 5.4% on 14, CCSD(T) 1.2% on 14.", "On 16 measured thresholds of dissociative ionisation (of halomethanes, three hydrides and three carbonyls), ωB97M-V is off by a mean of 0.25 eV (2.1%), which passes the limit of 3% that was set beforehand, as do its trends. It had no case like this one, so this counts as unchecked.", "Vertical affinities and the other thresholds have no check of their own."], "check_of_the_search": "120 of these molecules, of up to 25 atoms, were drawn at random and calculated again from other starts, with twice the search. Of 63 main-group ones, 59 kept their ionisation energies and adiabatic affinity within 0.05 eV (about 0.5% of an ionisation energy), and in 1 a value changed by over 0.2 eV or only one search found the ion. Of 57 with a transition metal, 54 kept their ionisation energies and adiabatic affinity within 0.05 eV (about 0.5% of an ionisation energy), and in none a value changed by over 0.2 eV or only one search found the ion.", "check_in_a_second_code": "Psi4 1.11 repeated ωB97M-V's single points for 56 small molecules drawn at random, from its own first guess and with no search for the electronic state. Of 99 adiabatic ionisation energies and affinities, 88 agree within 0.02 eV (about 0.2% of an ionisation energy, or 1% of an affinity), and 9 differ by over 0.1 eV. In 8 of those Psi4's total energies are the higher, as they would be if it stopped in a higher state. The median difference is 0.3 meV. ", "doubts": ["Some of these results are doubtful; see the notes after them."], "ionisation": {"vertical_ionisation_energy": {"eV": {"ωB97M-V": 10.3, "PBE0-D3(BJ)": 9.81, "r²SCAN-D4": 9.52, "B2GP-PLYP-D3(BJ)": 10.14}, "agreement": "They agree on its sign, and span 0.78 eV (8% of ωB97M-V's).", "of_which_eV": {"spin–orbit": 0.0}}, "adiabatic_ionisation_energy": {"eV": {"ωB97M-V": 9.33, "PBE0-D3(BJ)": 9.16, "r²SCAN-D4": 9.14, "B2GP-PLYP-D3(BJ)": 9.29}, "agreement": "They agree on its sign, and span 0.19 eV (2% of ωB97M-V's).", "of_which_eV": {"zero-point": 0.0, "spin–orbit": 0.0}}, "the_ion's_relaxation_from_the_neutral's_structure_in_ωB97M-V_eV": -0.98, "the_orbital_that_is_emptied_in_ωB97M-V": {"percent_on": {"Cl 3p": 100}, "rms_radius_Å": 2.4, "without_that_electron_it_is_a": "doublet"}}, "attachment": {"vertical_electron_affinity": {"eV": {"ωB97M-V": 2.48, "PBE0-D3(BJ)": 2.25, "r²SCAN-D4": 2.01, "B2GP-PLYP-D3(BJ)": 2.15}, "agreement": "They agree on its sign, and span 0.47 eV (19% of ωB97M-V's).", "of_which_eV": {"spin–orbit": 0.03}}, "adiabatic_electron_affinity": {"the_ion_is": "loosely held pieces", "eV": {"ωB97M-V": 3.1, "PBE0-D3(BJ)": 2.86, "r²SCAN-D4": 2.64, "B2GP-PLYP-D3(BJ)": 2.69}, "agreement": "They agree on its sign, and span 0.46 eV (15% of ωB97M-V's).", "of_which_eV": {"zero-point": 0.06, "spin–orbit": 0.02}}, "anion's_vertical_detachment_energy": {"the_ion_is": "loosely held pieces", "eV": {"ωB97M-V": 4.01, "PBE0-D3(BJ)": 3.75, "r²SCAN-D4": 3.46, "B2GP-PLYP-D3(BJ)": 3.6}, "agreement": "They agree on its sign, and span 0.55 eV (14% of ωB97M-V's).", "of_which_eV": {"spin–orbit": 0.02}}, "the_ion's_relaxation_from_the_neutral's_structure_in_ωB97M-V_eV": -0.58, "the_extra_electron's_orbital_in_the_relaxed_anion_in_ωB97M-V": {"percent_on": {"Nb 4d": 67, "Cl 3p": 27, "beyond the free atoms' filled and partly filled shells": 6}, "rms_radius_Å": 1.6, "without_that_electron_it_is_a": "singlet"}, "notes": ["NbCl5(NCMe)⁻ has 1 stretched or broken Nb–N bond (6.80 Å). Without the long bond, its pieces are NbCl5 (Hirshfeld charge -0.89) and C2H3N (Hirshfeld charge -0.11).", "A spectrum is unlikely to show the adiabatic value, since that form is so unlike the neutral, and a barrier may lie between them.", "In ωB97M-V a doublet form of NbCl5(NCMe)⁻ with the neutral's bonds lies 0.18 eV higher at 0 K, and gives an affinity of 2.92 eV."]}, "breaking": {"a_threshold_is": "The least energy that an electron has to bring, for two parts at rest in their lowest forms. An ion can appear later than that, since no barrier or rate of breaking is calculated, and attachment happens only at the molecule's resonances, which aren't calculated either. A negative threshold means that the step gives out energy. To break a bond into neutrals or an ion pair, an electron usually has to excite the molecule first, which can take several eV more than the energy given. Only the breaks that are listed were calculated, and another, such as one within a ligand or the loss of H2 or HX, may need less.", "breaks": [{"parts": [{"species": "NbCl4(NCMe)", "name": "(acetonitrile)tetrachloroniobium", "spins": {"NbCl4(NCMe)": "doublet", "NbCl4(NCMe)⁺": "singlet", "NbCl4(NCMe)⁻": "singlet"}, "in_ωB97M-V_eV": {"adiabatic ionisation energy": 7.23, "adiabatic electron affinity, to NbCl4(NCMe)⁻ (rearranged)": 2.41}, "notes": ["NbCl4(NCMe)⁻ has 1 new Nb–C contact at a bonding distance (2.05 Å).", "In the search's def2-SVP, the lowest form with the neutral's bonds is a triplet 0.3 eV higher, which may not be a minimum."]}, {"species": "Cl", "name": "chlorine atom", "spins": {"Cl": "doublet", "Cl⁺": "triplet", "Cl⁻": "singlet"}, "in_ωB97M-V_eV": {"adiabatic ionisation energy": 12.99, "adiabatic electron affinity": 3.59}}], "thresholds": [{"bond dissociation energy at 0 K": "NbCl5(NCMe) → NbCl4(NCMe) + Cl", "eV": {"ωB97M-V": 2.69, "PBE0-D3(BJ)": 2.84, "r²SCAN-D4": 3.07, "B2GP-PLYP-D3(BJ)": 2.99}, "agreement": "They agree on its sign, and span 0.38 eV (14% of ωB97M-V's).", "of_which_eV": {"zero-point": -0.05, "spin–orbit": -0.05}}, {"dissociative ionisation": "e⁻ + NbCl5(NCMe) → NbCl4(NCMe)⁺ + Cl + 2 e⁻", "eV": {"ωB97M-V": 9.91, "PBE0-D3(BJ)": 9.88, "r²SCAN-D4": 9.93, "B2GP-PLYP-D3(BJ)": 9.91}, "agreement": "They agree on its sign, and span 0.05 eV (1% of ωB97M-V's).", "of_which_eV": {"zero-point": -0.03, "spin–orbit": -0.04}, "dissociation_energy_of_NbCl5(NCMe)⁺_into_these_in_ωB97M-V_eV": 0.58}, {"dissociative ionisation": "e⁻ + NbCl5(NCMe) → NbCl4(NCMe) + Cl⁺ + 2 e⁻", "eV": {"ωB97M-V": 15.67, "PBE0-D3(BJ)": 15.81, "r²SCAN-D4": 16.1, "B2GP-PLYP-D3(BJ)": 15.87}, "agreement": "They agree on its sign, and span 0.43 eV (3% of ωB97M-V's).", "of_which_eV": {"zero-point": -0.05, "spin–orbit": -0.02}, "dissociation_energy_of_NbCl5(NCMe)⁺_into_these_in_ωB97M-V_eV": 6.34}, {"dissociative attachment": "e⁻ + NbCl5(NCMe) → NbCl4(NCMe)⁻ (rearranged) + Cl", "eV": {"ωB97M-V": 0.28, "PBE0-D3(BJ)": 0.34, "r²SCAN-D4": 0.54, "B2GP-PLYP-D3(BJ)": 0.45}, "agreement": "They agree on its sign, and span 0.26 eV (93% of ωB97M-V's).", "of_which_eV": {"zero-point": -0.05, "spin–orbit": -0.04}, "dissociation_energy_of_NbCl5(NCMe)⁻_into_these_in_ωB97M-V_eV": 3.38}, {"dissociative attachment": "e⁻ + NbCl5(NCMe) → NbCl4(NCMe) + Cl⁻", "eV": {"ωB97M-V": -0.9, "PBE0-D3(BJ)": -0.68, "r²SCAN-D4": -0.5, "B2GP-PLYP-D3(BJ)": -0.52}, "agreement": "They agree on its sign, and span 0.40 eV (44% of ωB97M-V's).", "of_which_eV": {"zero-point": -0.05, "spin–orbit": -0.01}, "dissociation_energy_of_NbCl5(NCMe)⁻_into_these_in_ωB97M-V_eV": 2.2}, {"ion pair": "e⁻ + NbCl5(NCMe) → NbCl4(NCMe)⁺ + Cl⁻ + e⁻", "eV": {"ωB97M-V": 6.33, "PBE0-D3(BJ)": 6.36, "r²SCAN-D4": 6.36, "B2GP-PLYP-D3(BJ)": 6.4}, "agreement": "They agree on its sign, and span 0.07 eV (1% of ωB97M-V's).", "of_which_eV": {"zero-point": -0.03, "spin–orbit": 0.0}}]}, {"parts": [{"species": "NbCl5", "name": "niobium pentachloride", "spins": {"NbCl5": "singlet", "NbCl5⁺": "doublet", "NbCl5⁻": "doublet"}, "in_ωB97M-V_eV": {"adiabatic ionisation energy": 10.2, "adiabatic electron affinity": 3.42}}, {"species": "MeCN", "name": "acetonitrile", "spins": {"MeCN": "singlet", "MeCN⁺": "doublet"}, "in_ωB97M-V_eV": {"adiabatic ionisation energy": 11.86}, "notes": ["No form of MeCN⁻ was found that holds its electron and lies less than 1 eV above MeCN, in ωB97X-D3(BJ) and without zero-point energy."]}], "thresholds": [{"bond dissociation energy at 0 K": "NbCl5(NCMe) → NbCl5 + MeCN", "eV": {"ωB97M-V": 0.75, "PBE0-D3(BJ)": 0.74, "r²SCAN-D4": 0.74, "B2GP-PLYP-D3(BJ)": 0.82}, "agreement": "They agree on its sign, and span 0.08 eV (11% of ωB97M-V's).", "of_which_eV": {"zero-point": -0.05, "spin–orbit": 0.0}}, {"dissociative ionisation": "e⁻ + NbCl5(NCMe) → NbCl5⁺ + MeCN + 2 e⁻", "eV": {"ωB97M-V": 10.94, "PBE0-D3(BJ)": 10.78, "r²SCAN-D4": 10.75, "B2GP-PLYP-D3(BJ)": 10.97}, "agreement": "They agree on its sign, and span 0.22 eV (2% of ωB97M-V's).", "of_which_eV": {"zero-point": -0.05, "spin–orbit": 0.0}, "dissociation_energy_of_NbCl5(NCMe)⁺_into_these_in_ωB97M-V_eV": 1.62}, {"dissociative ionisation": "e⁻ + NbCl5(NCMe) → NbCl5 + MeCN⁺ + 2 e⁻", "eV": {"ωB97M-V": 12.61, "PBE0-D3(BJ)": 12.53, "r²SCAN-D4": 12.41, "B2GP-PLYP-D3(BJ)": 12.88}, "agreement": "They agree on its sign, and span 0.47 eV (4% of ωB97M-V's).", "of_which_eV": {"zero-point": -0.19, "spin–orbit": 0.0}, "dissociation_energy_of_NbCl5(NCMe)⁺_into_these_in_ωB97M-V_eV": 3.28}, {"dissociative attachment": "e⁻ + NbCl5(NCMe) → NbCl5⁻ + MeCN", "eV": {"ωB97M-V": -2.67, "PBE0-D3(BJ)": -2.41, "r²SCAN-D4": -2.21, "B2GP-PLYP-D3(BJ)": -2.25}, "agreement": "They agree on its sign, and span 0.46 eV (17% of ωB97M-V's).", "of_which_eV": {"zero-point": -0.08, "spin–orbit": -0.02}, "dissociation_energy_of_NbCl5(NCMe)⁻_into_these_in_ωB97M-V_eV": 0.43}, {"ion pair": "e⁻ + NbCl5(NCMe) → NbCl5⁻ + MeCN⁺ + e⁻", "eV": {"ωB97M-V": 9.19, "PBE0-D3(BJ)": 9.37, "r²SCAN-D4": 9.46, "B2GP-PLYP-D3(BJ)": 9.81}, "agreement": "They agree on its sign, and span 0.62 eV (7% of ωB97M-V's).", "of_which_eV": {"zero-point": -0.22, "spin–orbit": -0.02}}]}], "notes": ["In ωB97M-V the lowest dissociative ionisation here is e⁻ + NbCl5(NCMe) → NbCl4(NCMe)⁺ + Cl + 2 e⁻, at 9.91 eV. It's the lowest in the other methods too.", "In ωB97M-V the lowest dissociative attachment here is e⁻ + NbCl5(NCMe) → NbCl5⁻ + MeCN, at -2.67 eV. It's the lowest in the other methods too."]}, "structures": [{"species": "NbCl5(NCMe)", "spin": "singlet", "in_ωB97X-D3(BJ)": {"parts": [{"part": "Nb", "count": 1, "Hirshfeld_charge_e": 0.72}, {"part": "Cl", "count": 4, "distances_Å": {"Nb–Cl": 2.314}, "Hirshfeld_charge_e": -0.2}, {"part": "Cl", "count": 1, "distances_Å": {"Nb–Cl": 2.245}, "Hirshfeld_charge_e": -0.13}, {"part": "NCMe", "count": 1, "distances_Å": {"Nb–N": 2.311}, "Hirshfeld_charge_e": 0.22}], "angles_degrees": {"Cl–Nb–Cl": [89, 98, 163, 164], "Cl–Nb–N": [82, 180]}, "zero_point_energy_eV": 1.484, "atoms_Å": "Nb 0.000 0.000 0.000; Cl -1.437 1.637 0.782; Cl 1.067 -1.571 -1.323; Cl -1.605 -1.586 0.512; Cl 1.227 1.654 -1.055; Cl 1.266 -0.220 1.840; C -2.753 0.469 -4.034; C -1.941 0.332 -2.834; N -1.304 0.225 -1.895; H -3.366 1.367 -3.954; H -2.099 0.548 -4.904; H -3.395 -0.406 -4.137"}}, {"species": "NbCl5(NCMe)⁺", "spin": "doublet", "⟨S²⟩_in_ωB97M-V": 0.76, "starts_relaxed": {"by the learned potential": 24, "by DFT": 2}, "in_ωB97X-D3(BJ)": {"parts": [{"part": "Nb", "count": 1, "Hirshfeld_charge_e": 0.76, "Hirshfeld_spin": 0.0}, {"part": "Cl", "count": 2, "distances_Å": {"Nb–Cl": 2.224}, "Hirshfeld_charge_e": -0.04, "Hirshfeld_spin": 0.0}, {"part": "Cl", "count": 2, "distances_Å": {"Nb–Cl": 2.439}, "Hirshfeld_charge_e": 0.03, "Hirshfeld_spin": 0.5}, {"part": "Cl", "count": 1, "distances_Å": {"Nb–Cl": 2.21}, "Hirshfeld_charge_e": -0.02, "Hirshfeld_spin": 0.0}, {"part": "NCMe", "count": 1, "distances_Å": {"Nb–N": 2.277}, "Hirshfeld_charge_e": 0.29, "Hirshfeld_spin": 0.0}], "angles_degrees": {"Cl–Nb–Cl": [63, 93, 95, 100, 107, 153], "Cl–Nb–N": [80, 84, 174]}, "zero_point_energy_eV": 1.486, "atoms_Å": "Nb 0.000 0.000 0.000; Cl -1.111 1.846 0.552; Cl 1.466 -1.300 -1.453; Cl -1.380 -1.709 0.349; Cl 1.652 1.225 -1.311; Cl 1.290 -0.198 1.783; C -2.483 0.411 -4.171; C -1.727 0.291 -2.938; N -1.131 0.197 -1.967; H -3.088 -0.488 -4.309; H -3.131 1.287 -4.111; H -1.790 0.521 -5.007"}}, {"species": "NbCl5(NCMe)⁻", "spin": "doublet", "⟨S²⟩_in_ωB97M-V": 0.75, "starts_relaxed": {"by the learned potential": 24, "by DFT": 4}, "in_ωB97X-D3(BJ)": {"parts": [{"part": "Nb", "count": 1, "Hirshfeld_charge_e": 0.57, "Hirshfeld_spin": 0.81}, {"part": "Cl", "count": 2, "distances_Å": {"Nb–Cl": 2.323}, "Hirshfeld_charge_e": -0.26, "Hirshfeld_spin": 0.04}, {"part": "Cl", "count": 1, "distances_Å": {"Nb–Cl": 2.388}, "Hirshfeld_charge_e": -0.36, "Hirshfeld_spin": 0.06}, {"part": "Cl", "count": 1, "distances_Å": {"Nb–Cl": 2.305}, "Hirshfeld_charge_e": -0.24, "Hirshfeld_spin": 0.0}, {"part": "Cl", "count": 1, "distances_Å": {"Nb–Cl": 2.409}, "Hirshfeld_charge_e": -0.34, "Hirshfeld_spin": 0.06}, {"part": "NCMe", "count": 1, "distances_Å": {"Nb–N": 6.804}, "Hirshfeld_charge_e": -0.11, "Hirshfeld_spin": 0.0}], "angles_degrees": {"Cl–Nb–Cl": [89, 90, 91, 112, 124, 179], "Cl–Nb–N": [60, 61, 118, 151]}, "zero_point_energy_eV": 1.425, "atoms_Å": "Nb 0.000 0.000 0.000; Cl -1.273 1.616 -1.080; Cl 1.826 1.531 0.152; Cl 0.027 -0.300 2.286; Cl -1.846 -1.538 -0.180; Cl 1.214 -1.313 -1.484; C -1.943 -1.152 -3.626; C -2.314 -1.236 -5.037; N -2.612 -1.307 -6.146; H -2.087 -0.138 -3.253; H -0.897 -1.426 -3.489; H -2.556 -1.827 -3.031"}}], "notes_on_the_results": {"doubts": ["The triplet of NbCl4(NCMe)⁻ lies too close to its singlet to be sure of its spin."]}, "run_times": ["ωB97X-D3(BJ) relaxations of a neutral species, with its vibrations, and its single points in four functionals and with spin–orbit coupling, and its ions at that structure, its Hartree–Fock orbitals and its dipole in small fields, in PySCF, 3 runs (6 to 12 atoms): 851 to 3,261 s each on 8 vCPUs (AMD EPYC).", "search over the ions' shapes, conformers and spins, with the learned potential OrbMol-v2, 4 runs (6 to 12 atoms): 20 to 56 s each on 4 vCPUs (AMD EPYC, Intel Xeon).", "ωB97X-D3(BJ) relaxations of a cation, with its vibrations, and its single points in four functionals and with spin–orbit coupling, in PySCF, 3 runs (6 to 12 atoms): 815 to 3,289 s each on 8 vCPUs (AMD EPYC, Intel Xeon).", "ωB97X-D3(BJ) relaxations of an anion, with its vibrations, and its single points in four functionals and with spin–orbit coupling, in PySCF, 4 runs (6 to 12 atoms): 1,328 to 5,766 s each on 8 vCPUs (AMD EPYC).", "search over shapes, conformers and spins, with the learned potential OrbMol-v2 (11 atoms): 44 s on 4 vCPUs (AMD EPYC).", "ωB97X-D3(BJ) relaxations of an anion, with a single point in ωB97M-V, in PySCF (11 atoms): 415 s on 8 vCPUs (AMD EPYC).", "ωB97X-D3(BJ) relaxations of a neutral species, with its vibrations, and its single points in four functionals and with spin–orbit coupling, and its ions at that structure, its Hartree–Fock orbitals and its dipole in small fields, in PySCF, 2 runs (1 to 6 atoms): 20 to 127 s each on 4 vCPUs (AMD EPYC).", "ωB97X-D3(BJ) relaxations of a cation, with its vibrations, and its single points in four functionals and with spin–orbit coupling, in PySCF, 2 runs (1 to 6 atoms): 14 to 126 s each on 4 vCPUs (AMD EPYC).", "ωB97X-D3(BJ) relaxations of an anion, with its vibrations, and its single points in four functionals and with spin–orbit coupling, in PySCF (1 atoms): 13 s on 4 vCPUs (AMD EPYC).", "ωB97X-D3(BJ) relaxations of an anion, in PySCF (6 atoms): 135 s on 4 vCPUs (AMD EPYC)."]}